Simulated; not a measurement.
{"formula": "K2TlScCl6", "space_group": "R3", "property": "spin–orbit splittings at the band edges", "method": {"name": "r²SCAN with spin–orbit coupling", "program": "dft", "known_error": "In our tests on 11 semiconductors with no atom heavier than tellurium, r²SCAN's split-off energies were typically 5% under the measured ones (in Carrier and Wei, arXiv:cond-mat/0403409), while its gaps are usually too narrow, and its spin splittings have had only one test against measurement (Sakano et al., arXiv:1205.3005)."}, "notes": ["The bands, and so the gap, were made self-consistent with spin–orbit coupling, with no atom moved.", "Coordinates of k are in the reciprocal axes of the conventional cell.", "The remaining notes are on the crystal's structure and ground state.", "The gap of a halide in r²SCAN+rVV10 is typically 25 to 35% too narrow, by our tests."], "values": {"r²SCAN_gap_without_the_coupling_eV": 3.75, "r²SCAN_gap_with_the_coupling_eV": 3.68, "valence_top_at": "zone-boundary point k = (0, 0, 1.5)", "conduction_bottom_at": "near k = (0.5, −0.04, 0.42)", "valence_spin_splitting_meV": 0, "valence_spin_splitting_coefficient_α_eV_Å": "under 0.05", "conduction_spin_splitting_meV": 17, "conduction_spin_splitting_coefficient_α_eV_Å": 0.19}, "structure": {"cell": {"a": 7.559, "c": 18.512}, "sites": [["K", "3a", 0, 0, 0], ["K", "3a", 0, 0, 0.4863], ["Tl", "3a", 0, 0, 0.2136], ["Sc", "3a", 0, 0, 0.7042], ["Cl", "9b", 0.0377, 0.4155, 0.4439], ["Cl", "9b", 0.0824, 0.6916, 0.289]], "relaxed_in": "r²SCAN+rVV10", "starting_structure": "a calculated one from the Alexandria database"}, "ground_state": {"method": "r²SCAN+rVV10", "program": "dft", "energy_above_hull_meV_per_atom": 49, "magnetic_order": "none"}, "notes_on_the_results": {"notes": ["Without the coupling, the conduction edge at the zone-boundary point k = (0.5, 0, 0.5) has three levels within 197 meV. With it, the second pair of levels there lies 170 meV higher than the first, and the third 250 meV higher. The closest fit to one threefold level has a split-off energy of 145 meV. That doesn't count as a value, since without the coupling another level lies 834 meV higher, and the coupling here may be strong enough to mingle the two.", "Without the coupling, the valence edge isn't a threefold level that lies clear of the other bands, so it gets no split-off energy.", "Spins at the valence edge: the band's two branches lie within 1 meV of each other. Near the zone-boundary point k = (0, 0, 1.5) they have no splitting that is linear in k, or one with a coefficient under 0.05 eV Å. The fit gives about 0.012, which is too small to be resolved here.", "Spins at the conduction edge: the band's two branches lie 17 meV apart. The edge lies 0.049 Å⁻¹ from the zone-boundary point k = (0.5, 0, 0.5), where time reversal makes them meet, and 5.1 meV lower than the band there. Near that point they part by 2αk, with a linear coefficient α of 0.19 eV Å roughly across [3 −2 3] and next to nothing along it. The spins circle round the point at right angles to k, in Rashba's pattern. Their component along any one axis makes up at most 53% of their squared length, with each direction of k weighted by its splitting squared. The points that are equivalent to it, or nearly, have other axes, and over them all the share is 38%. Rashba's pattern makes up 91% of the spins' squared length, with the same weights."]}, "run_times": {"this_property": ["r²SCAN single point, 2 runs (10 atoms): 8 s (3×3×3 k-mesh) and 24 s (5×5×5 k-mesh) on 4 vCPUs (Intel Xeon).", "r²SCAN single point with band energies, 2 runs (10 atoms, 3×3×3 k-mesh): 15 s (bands at 10 k-points) and 20 s (bands at 42 k-points) on 4 vCPUs (Intel Xeon).", "r²SCAN+SOC single point with band energies (10 atoms, 3×3×3 k-mesh, with a search for the band edges over many further k-points): 47 s on 16 vCPUs (Intel Xeon).", "Together these used 17 vCPU-minutes."]}}